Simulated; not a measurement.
{"formula": "CsCuRhCl6", "space_group": "C2", "property": "band gap", "method": {"name": "HSE06, without phonons or spin–orbit coupling", "program": "dft", "known_error": "In our tests on 44 magnetic insulators of 3d metals, HSE06 missed the measured gap, mostly an edge of absorption, by 0.7 eV on average, and was usually too wide."}, "notes": ["The least direct gap is taken within one spin.", "Coordinates of k are in the reciprocal axes of the conventional cell.", "The remaining notes are on the crystal's structure and ground state.", "r²SCAN binds monovalent Cu in halides too weakly against divalent Cu and the metal, by 0.3 to 0.5 eV for each Cu atom in our tests against measurement. So it makes the real CuCl, CuBr and CuI unstable, and halides with less Cu too stable.", "r²SCAN+rVV10 can choose the wrong magnetic order, or give one to a crystal that really has none."], "caution": "The crystal's structure or ground state is in some doubt; see the notes after the results.", "structure": {"cell": {"a": 6.325, "b": 10.374, "c": 7.812, "beta": 92.05}, "sites": [["Cs", "2a", 0, 0, 0], ["Cu", "2b", 0, 0.6919, 0.5], ["Rh", "2b", 0, 0.358, 0.5], ["Cl", "4c", 0.1324, 0.5277, 0.6743], ["Cl", "4c", 0.1557, 0.2083, 0.6878], ["Cl", "4c", 0.1888, 0.8486, 0.6525]], "relaxed_in": "r²SCAN+rVV10", "starting_structure": "a calculated one from the Alexandria database"}, "values": {"band_gap_eV": 2.42, "gap_type": "indirect, but nearly direct", "valence_top_at": "zone-boundary point k = (0.5, 0.5, 0)", "conduction_bottom_at": "zone-boundary point k = (0, 1, 0.5)", "least_direct_gap_eV": 2.44, "least_direct_gap_at": "zone-boundary point k = (0, 1, 0.5)", "sizes_of_the_largest_moments_within_atomic_spheres_μB": {"Cu": 0.69}}, "ground_state": {"method": "r²SCAN+rVV10", "program": "dft", "energy_above_hull_meV_per_atom": 61, "band_gap_eV": 0.66, "magnetic_order": "ferromagnetic", "kind_of_order_is_decided_in_this_method": false}, "notes_on_the_results": {"notes": ["Both edges belong to the minority spin.", "The remaining notes are on the crystal's structure and ground state.", "The crystal's relaxation began in space group P312 with 9 atoms in the primitive cell, and didn't keep that symmetry.", "The magnetic order is undecided, since the lowest states are too close to rank with confidence."]}, "run_times": {"this_property": ["HSE06 single point with band energies (9 atoms, 30 k-points, bands at 5 k-points, spin-polarised): 68 s on 16 vCPUs (Intel Xeon)."]}}